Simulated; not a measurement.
{"formula": "BaAgAl", "space_group": "P2_1/c", "property": "orbital make-up of the electronic states", "method": {"name": "r²SCAN, with Löwdin's projections of the states", "program": "our DFT code", "known_error": "In our tests on 61 crystals, our DFT code and VASP agreed within 0.05 eV on a centre and 1 point on a share nine times in ten, but another choice of orbitals often changes a share by 10 to 60% of itself, and typically moves a centre by 0.1 eV, or by 0.3 for an early metal's d and 0.7 for a metal's p."}, "notes": ["Our DFT code projects the states on free atoms' orbitals, made orthogonal by Löwdin's method, and our own script averages over energy, so counts and shares are approximate.", "A shell's centre is the mean energy of the middle 80% of its filled states, over all its element's atoms, and its marks are the means around their 10% and 90% points. Its count includes its share of the bonds, so a formally empty shell has one too.", "Energies are from the Fermi level, and states are counted down to −12 eV, or −17 for Ba 5p and Al 3p. A shell may have gaps between its marks, so its centre is a mean and needn't be a level. Weight in a distant band can pull a mark far out, and the centre too.", "Densities of states are of both spins, and are converged to about 5%, except beside narrow peaks and in dips. Those at the Fermi level are averaged over about 0.1 eV, so beside a steep edge they take in its tail.", "The rest of the states lies in shells that aren't named, such as most elements' outer s, or in no orbital, as between the atoms. Most metals' empty p shells aren't projected on, so their neighbours' counts and shares take in part of that weight.", "The empty d shell of Ba is projected on for the shares, and not for the counts.", "The d shell of Ba is wide enough to take in part of the neighbours' states, so its weight at the Fermi level can be too high.", "These states are calculated without spin–orbit coupling, which would split Ba 5p."], "values": {"filled_shells": {"Ba 5p": {"electrons_per_atom": 6.0, "centre_eV": -14.04, "lower_mark_eV": -14.2, "upper_mark_eV": -13.8}, "Ag 4d": {"electrons_per_atom": 9.8, "centre_eV": -5.28, "lower_mark_eV": -6.0, "upper_mark_eV": -4.8}, "Al 3p": {"electrons_per_atom": 2.8, "centre_eV": -1.6, "lower_mark_eV": -5.4, "upper_mark_eV": -0.3}}, "states_at_the_fermi_level_per_eV_per_atom": 0.37, "mean_states_per_eV_per_atom_in_ranges_from_the_fermi_level": {"−1.5 to 0 eV": 0.54, "−0.3 to 0 eV": 0.49, "0 to 0.3 eV": 0.41, "0 to 1.5 eV": 0.61}, "shares_at_the_fermi_level_percent": {"Al 3p": 47, "Ba 5d": 36, "Ag 4d": 3, "the rest": 14}, "states_at_the_fermi_level_per_eV_per_atom_of_its_element": {"Ba 5d": 0.39, "Ag 4d": 0.035, "Al 3p": 0.51}}, "structure": {"cell": {"a": 6.769, "b": 6.973, "c": 8.496, "beta": 119.03}, "sites": [["Ba", "4e", 0.203, 0.1412, 0.3902], ["Ag", "4e", 0.3862, 0.6018, 0.3164], ["Al", "4e", 0.264, 0.6349, 0.5697]], "relaxed_in": "r²SCAN", "starting_structure": "a calculated one from the Alexandria database"}, "ground_state": {"method": "r²SCAN", "program": "our DFT code", "energy_above_hull_meV_per_atom": 41, "magnetic_order": "none"}, "notes_on_the_results": {"notes": ["Within 1.5 eV of the Fermi level the density of states, per eV and atom and averaged over about 0.1 eV, is highest (0.81) at +0.85 eV. Within 1.5 eV of the Fermi level it is lowest (0.31) at −1.20 eV."]}, "run_times": {"this_property": ["Our DFT code, r²SCAN single point with density of states, 2 runs (12 atoms, 150 k-points, 990-point k-mesh for the density of states): 36 to 70 s each on 16 vCPUs.", "Of these, the runs added for the analysis of the shells (methods run: r²SCAN) used 19 vCPU-minutes.", "Of these, the runs added for the analysis of the Fermi level (methods run: r²SCAN) used 9.6 vCPU-minutes.", "A calculation may also rest on runs that weren't added for it."]}}